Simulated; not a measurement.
{"formula": "BaCoGa", "space_group": "P4/nmm", "property": "optical response and colour of a metal", "method": {"name": "r²SCAN+rVV10", "program": "dft", "known_error": "In our tests on 21 metals, its reflectance near 633 nm missed the measured one by 4 percentage points in the median, but by 19 to 28 in copper, TiN and AuAl₂, and in an earlier test by 38 in VN."}, "notes": ["The spectrum is that of independent particles, without local fields or spin–orbit coupling. The free electrons' damping isn't calculated, but taken as 0.1 eV. The transitions between bands are smeared by 0.1 eV, and their lifetimes, which would smooth peaks and dips, are left out.", "A reflectance is a flat surface's at normal incidence, and the colour is that of its mirror reflection in daylight. They and ε are means over polarisations. The film is free-standing and has that mean ε, and the sunlight is AM1.5G. The sphere is far smaller than the wavelength, and a value for a range is a mean over photon energy.", "These are the figures of the magnetic order that is given, and can change much with that order. The plasma energy and colour can be far off if the moments are false. Local fields would change ε most for light polarised perpendicular to its layers.", "The lowest plasmon is taken as the first energy at which ε₁ rises through zero with an ε₂ under 2, or under 5 if that zero is sharp. The strongest peak of energy loss can lie far higher. Over 8 eV ε₁ often grazes zero, so the plasmon can be many eV wide, and another zero could have counted. Its energy hasn't been tested against measurement.", "The remaining notes are on the crystal's structure and ground state.", "r²SCAN puts the magnetic metals Cr, Fe and Co too low in energy beside many of their compounds, so one that has been made can seem unstable, most of all where that element is among its competing phases.", "r²SCAN+rVV10 can give a metal moments that are too large, or that the real one lacks, and can choose the wrong order."], "values": {"unscreened_plasma_energy_of_free_electrons_eV": 2.02, "least_unscreened_plasma_energy_over_polarisations_eV": 1.54, "polarisation_of_plasmon_and_onset": "across c", "lowest_plasmon_eV": 10.12, "interband_onset_eV": null, "reflectance_percent": {"450 nm": 37, "550 nm": 46, "633 nm": 44, "650 nm": 45}, "permittivity_at_633_nm": {"ε1": -0.22, "ε2": 12}, "interband_ε2": {"0.5 eV": 24, "0.75 eV": 24, "1 eV": 21, "1.25 eV": 19, "1.5 eV": 18, "2 eV": 12, "3 eV": 7.4, "5 eV": 5.3}, "plasmonic_quality_−ε1/ε2_at_633_nm": 0.02, "colour_CIELAB": {"L*": 73, "a*": -3, "b*": 7, "C*": 7}, "sunlight_absorbed_by_an_opaque_piece_percent": 53, "daylight_through_a_10_nm_film_percent": 39, "width_of_hyperbolic_range_eV": 0.0, "absorption_of_a_small_sphere_in_water_um2_per_um3": {"400 to 700 nm": 25, "700 to 1350 nm": 7.3}, "mean_interband_ε2_from_800_to_2500_nm": 21}, "structure": {"origin_choice": 2, "cell": {"a": 4.322, "c": 9.204}, "sites": [["Ba", "2c", 0.25, 0.25, 0.283], ["Co", "2a", 0.75, 0.25, 0], ["Ga", "2c", 0.25, 0.25, 0.8901]], "relaxed_in": "r²SCAN+rVV10", "starting_structure": "a calculated one from the Alexandria database"}, "ground_state": {"method": "r²SCAN+rVV10", "program": "dft", "energy_above_hull_meV_per_atom": 197, "magnetic_order": "ferrimagnetic"}, "notes_on_the_results": {"notes": ["The free electrons' plasma energy is 2.02 eV (2.2 across c and 1.5 along c). The plasmon is given for light polarised across c, where the crystal conducts best. That polarisation's ε₁ first rises through zero at 0.45 eV, but with an ε₂ of 34 that is too damped to count as a plasmon. The lowest zero that is sharp, or has little loss, is the plasmon at 10.12 eV.", "For light polarised across c, the ε₂ of the transitions between bands is already over 1 at 0.3 eV, the lowest energy that is looked at, so no onset is given. A clear window, in which it stays under 1 just above the plasmon, is looked for only where the plasmon lies under 5 eV.", "At 633 nm, by axis, ε is −1.9 + 15i across c and 3.1 + 6.8i along c. Depending on the polarisation, it reflects 52% across c and 30% along c, a contrast of 22 points.", "Between 0.5 and 5 eV, a small sphere of it in water absorbs with its most prominent peak at 3.53 eV, where its cross-section for each volume is 54 μm² per μm³ and ε is −1.3 + 4.5i for the polarisation that absorbs most. By 5 eV that cross-section has risen further, to 77. The sphere's plasmon needs ε₁ near −3.5 and a small ε₂.", "From 1.48 eV to 3.78 eV, ε₁ is negative for one polarisation and positive for another, and that is the widest of several such stretches. But to count as hyperbolic it has to be larger in size than ε₂ in both, and no such range is 0.05 eV wide. Within that stretch it comes nearest at 2.56 eV, where ε is −4.2 + 7.9i across c and 4.2 + 5.0i along c."]}, "run_times": {"this_property": ["r²SCAN+rVV10 single point with independent-particle optics (6 atoms, 512 k-points, 110 bands, k·p interpolation between the k-points, spin-polarised): 4.6 min on 4 vCPUs (Intel Xeon)."]}}